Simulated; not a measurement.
{"formula": "ScCoSn3", "space_group": "Cmmm", "property": "Mössbauer parameters", "of": {"nucleus": "119Sn"}, "method": {"name": "r²SCAN", "program": "dft", "known_error": "In our tests its isomer shifts missed 27 measured ones by 0.12 mm/s on average, and its splittings were typically a quarter off, and too large for tin(II)."}, "notes": ["The parameters are for atoms at rest. Velocities are for the γ ray of 23.87 keV. The splitting has the sign of eQVzz, for the excited level's tabulated quadrupole moment Q of −132 mb (Stone, IAEA, INDC(NDS)-0833, 2021). A site's number counts its element's sites in the structure's order.", "The isomer shift is against CaSnO₃ or SnO₂, from the density at the nucleus by a straight line that is fitted to the measured shifts of 27 sites. How well it ranks similar crystals hasn't been tested.", "Spin–orbit coupling is left out, which can move the gradients at and beside Sn. In our tests it moved some heavy elements' by next to nothing, and Bi's in Bi₂Se₃ by over half.", "The remaining notes are on the crystal's structure and ground state.", "r²SCAN puts the magnetic metals Cr, Fe and Co too low in energy beside many of their compounds, so one that has been made can seem unstable, most of all where that element is among its competing phases. r²SCAN puts grey tin, the reference for Sn, about 0.1 eV per atom too far below white tin, the metal (against the real difference in Mehl et al., arXiv:2010.07168). So a metal's formation energy can be about 0.1 eV too high for each Sn atom, as our fit to measured intermetallics also finds, with a wide scatter. That changes its energy above the hull only where elemental Sn is a competing phase."], "values": {"sites": {"Sn1": {"isomer_shift_mm_per_s": 1.86, "quadrupole_splitting_mm_per_s": -1.65, "Vzz_1e21_V_per_m2": 19.6, "asymmetry": 0.29, "Vzz_axis": "along a"}, "Sn2": {"isomer_shift_mm_per_s": 1.85, "quadrupole_splitting_mm_per_s": -1.4, "Vzz_1e21_V_per_m2": 16.4, "asymmetry": 0.41, "Vzz_axis": "along c"}, "Sn3": {"isomer_shift_mm_per_s": 1.87, "quadrupole_splitting_mm_per_s": 0.88, "Vzz_1e21_V_per_m2": -10.4, "asymmetry": 0.41, "Vzz_axis": "along b (towards a neighbouring Co)"}}, "mean_isomer_shift_mm_per_s": 1.86}, "structure": {"cell": {"a": 4.353, "b": 23.763, "c": 4.279}, "sites": [["Sc", "4i", 0, 0.1626, 0], ["Co", "4j", 0, 0.387, 0.5], ["Sn", "4i", 0, 0.4396, 0], ["Sn", "4j", 0, 0.0613, 0.5], ["Sn", "4j", 0, 0.2872, 0.5]], "relaxed_in": "r²SCAN", "starting_structure": "a guess, made by putting other elements into a known structure and scaling its cell"}, "ground_state": {"method": "r²SCAN", "program": "dft", "energy_above_hull_meV_per_atom": 142, "magnetic_order": "none"}, "notes_on_the_results": {"notes": ["By Löwdin's projections, Sn1's valence shell holds 1.39 s and 2.77 p electrons, of which the p orbital along the axis of Vzz holds 0.82 electrons, and the two across it 0.97 each on average; Sn2's valence shell holds 1.39 s and 2.80 p electrons, of which the p orbital along the axis of Vzz holds 0.85 electrons, and the two across it 0.97 each on average; Sn3's valence shell holds 1.42 s and 3.07 p electrons, of which the p orbital along the axis of Vzz holds 1.01 electrons, and the two across it 1.03 each on average. These counts move charge from anions to cations, so they compare only between sites with like neighbours, and to about 0.03 electron. In our tests an imbalance of under 0.2 electron followed the gradient poorly. In a few test crystals an s electron was worth about +3.6 mm/s of shift, and a p electron −0.4."]}, "run_times": {"this_property": ["r²SCAN single point with electric field gradients, 2 runs (10 atoms): 15 s (880 k-points) and 31 s (1,980 k-points) on 16 vCPUs (AMD EPYC).", "r²SCAN single point (10 atoms, 480 k-points): 53 s on 4 vCPUs (AMD EPYC).", "Together these used 16 vCPU-minutes."]}}